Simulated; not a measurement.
{"formula": "Ag3HfF7", "space_group": "Cm", "property": "surface energy and band edges", "of": {"face": "(1 0 -1)", "terminations": ["F, with F at 0.28 Å and AgF2 at 0.79 Å beneath it as cut", "3 F, with 2 Ag at 0.58 Å beneath it as cut"]}, "method": {"name": "r²SCAN on a slab", "program": "dft"}, "notes": ["The cut breaks 9.3 Ag–F (2.43 to 2.49 Å) and 3.7 Hf–F (2.04 to 2.08 Å) bonds per nm², for the two new faces together.", "The slab's two sides differ, so its energy and stress are their means, and any pair of numbers is in the order of the terminations.", "The slab is bare and stoichiometric. A learned potential (PET-OMat) chose its cut.", "The values leave out spin–orbit coupling.", "The remaining notes are on the crystal's structure and ground state.", "r²SCAN puts Cu's and Ag's filled d levels too high, so such a compound's gap is typically 1 to 2 eV too narrow, and can close."], "caution": "Some of these results are doubtful; see the notes after them.", "structure": {"cell": {"a": 7.723, "b": 7.587, "c": 6.26, "beta": 119.99}, "sites": [["Ag", "2a", 0, 0, 0], ["Ag", "4b", 0.0086, 0.2142, 0.6043], ["Hf", "2a", 0.5547, 0, 0.1056], ["F", "2a", 0.3402, 0, 0.2049], ["F", "2a", 0.6288, 0, 0.8291], ["F", "2a", 0.8664, 0, 0.2779], ["F", "4b", 0.1432, 0.2883, 0.3343], ["F", "4b", 0.364, 0.1878, 0.8619]], "relaxed_in": "r²SCAN", "starting_structure": "a calculated one from the Alexandria database", "slab": {"atoms": 132, "thickness_A": 17.7, "surface_cell": {"a": 7.59, "b": 14.21, "gamma": 90.0}}}, "values": {"mean_surface_energy_J_per_m2": null, "ionisation_energy_eV": null, "electron_affinity_eV": null}, "ground_state": {"method": "r²SCAN", "program": "dft", "energy_above_hull_meV_per_atom": 14, "magnetic_order": "none"}, "notes_on_the_results": {"notes": ["As cut, the slab has an electric field inside, from a polar cut or from charge that passes between its sides, and it wasn't relaxed. Another termination of this face needn't have one. Such a field tilts a slab's levels, and makes its energy depend on its thickness. So its figures are unreliable, and none is given as a value."], "on_the_method": {"known_error": "None applies, since it gives no value."}}, "run_times": {"this_property": ["The learned potential PET-OMat, first guess at the structure, which DFT may not use (11 atoms): 9 s on 4 vCPUs (AMD EPYC).", "The learned potential PET-OMat, screening and relaxations of candidate slabs, 6 runs (at most 128 atoms): from 56 s (1 face) to 8.3 min (14 faces) on 16 vCPUs, summing to 19 min.", "r²SCAN single point, 25 runs: from 17 s (22 atoms, 60 k-points) to 26 min (110 atoms, 54 k-points, cell with vacuum) on 16 vCPUs, summing to 2.1 h.", "r²SCAN single point, 8 runs: from 14 s (11 atoms, 80 k-points) to 58 s (33 atoms, 12 k-points, cell with vacuum) on 4 vCPUs (Intel Xeon), summing to 3.4 min.", "r²SCAN relaxation in a fixed cell, 2 runs (9 k-points, cell with vacuum, 7 steps): 33 s (33 atoms) and 47 s (55 atoms) on 16 vCPUs (Intel Xeon).", "r²SCAN single point with band energies (55 atoms, 12 k-points, bands at 20 k-points, cell with vacuum): 2.2 min on 16 vCPUs (Intel Xeon).", "r²SCAN single point with band energies, 2 runs (11 atoms, bands at 1 k-point): 10 s (45 k-points) and 11 s (60 k-points) on 4 vCPUs (Intel Xeon).", "HSE06 single point with band energies (11 atoms, 60 k-points, bands at 3 k-points): 27 s on 16 vCPUs (Intel Xeon).", "HSE06 single point (33 atoms, 4 k-points, cell with vacuum): 26 s on 16 vCPUs (Intel Xeon).", "Together these used 39 vCPU-hours.", "These runs were for 11 cuts of its faces together."]}}